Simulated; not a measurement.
{"film": "amorphous In–Si oxide (In:Si = 14:1)", "defect": "one H in an oxygen vacancy", "series": "Single H atoms in oxygen vacancies in amorphous In–Si oxide (In:Si = 14:1), from site to site", "method": "Plane-wave PAW DFT in our DFT code, at the one k-point (¼, ¼, ¼) and at the film's own fixed lattice. r²SCAN found the structures, with the middle of a smooth cutoff at 330 eV in the searches and then at 540 eV. HSE06, DD-PBE0 and HISS are single points at those structures, at 510 eV. DD-PBE0 has 1/ε∞ = 0.252 of exact exchange, by the film's calculated ε∞, and HISS is a double range-separated hybrid. An even number of electrons was relaxed without spin, and then tested for a lower magnetic state in r²SCAN, but in the hybrids only at saddles with a narrow gap. \"HSE06, relaxed\" is no single point, but has each structure converged again in HSE06. At each charge DFT relaxed starting structures about the site, and for a full shell that stayed there a learned potential proposed more. The lowest form at the site was taken, which needn't be the lowest in the cell. Where hops were searched, it then settled, step by step, into any lower minimum that it reaches with its electrons kept, either over less than 0.2 eV or, if that minimum is no hop away, by a way no higher than its lowest hop. Values are for the settled form unless they say otherwise. Only forms with the H on metal were searched, and a hydroxyl beside trapped electrons may lie lower, as one did by 1.1 eV in r²SCAN in a cell of amorphous SnO₂. Further electrons count as the defect's if a metal within 4.2 Å of the H has a good share of them, so their trap may be a new bond beside it. Some starts at −1 moved metals, an O or the H by 1 to 3 Å to make room for one, and how fast such a form arises is unknown. The learned potential followed up only the first round of those starts, and only where that gave a new or lower form. A formation energy has the Fermi level at the conduction edge, counts O from ½O₂ and H from ½H₂ at rest, and has Kumagai and Oba's correction for a charge's images. A level (q/q′) is the Fermi level at which those charges tie. Levels are counted from the same method's conduction edge in the perfect cell, with its atoms at rest, so a negative one is in the gap and a positive one in the band. That edge is at Γ, from a 2×2×2 mesh. Electrons that spread over more than a quarter of the atoms are the band's, and give no value. Atoms' shares and charges, lengths and harmonic wavenumbers are r²SCAN's. A free energy adds the ideal gas and three modes for each atom that comes or goes, and no other change in the film's vibrations or edges. To see whether the glass itself had relaxed, each full shell's form was undone, with any missing O put back in the best of up to 25 holes. A form one hop away wasn't, and may include such a gain. It's the end of one of the lowest few hops, and others may end lower. A metal counts as bonded to O and to H within 2.65 and 2.45 Å for In and 2.15 and 1.95 Å for Si. A bond to O is broken or made if it passes that by 0.15 Å on both sides. Coordinates are in Å from the O, the vacant site, the H or the middle of two H.", "film's_making": "The film is modelled by 6 cubic and periodic cells of 152 atoms, with no surface and no hydrogen of their own. They're fully oxidised (In at +3, Si at +4), so no cation dopes them, and they have no carriers. A learned potential cooled each from a melt, at 30 K/ps from 1,900 to 700 K, at no pressure. Its cations began mixed at random, and cells so small can't show whether they would separate. 1 more of this film's cells was dropped for beginning to crystallise. r²SCAN relaxed the cells to zero pressure, though a cube keeps a shear stress, mostly of 1 to 2 GPa, and aged them: it put a vacancy (neutral, and +2) or a proton at each O, or a hydride beside each metal atom, relaxed, undid that and relaxed again, and kept forms that were over 0.04 eV lower with no O–O or metal–metal bond. A wider search can still find lower ones. A sputtered or ALD film isn't made so, and its structure may differ.", "known_errors": "A random sample of defects was repeated, across some tens of amorphous oxides of In or Sn with various other cations. At the same structures, 34 r²SCAN levels differed in VASP by 0.03 eV, and 70 formation energies by 0.05 (root mean squares; 2 and 4% of the gap). From each method's conduction edge, 136 levels lay on average 0.53 eV higher in r²SCAN than in the RPA with G₀W₀'s edge, and 0.38 higher in HSE06 (20 and 14% of G₀W₀'s gap). DD-PBE0's and HISS's differed from the RPA's by 2 and 4% of it (root mean squares), though their gaps are 19 and 23% wider. None of those was a one-electron level, or that of a hydroxyl's own search. The following tests are of the same methods in amorphous In–Ga–Zn oxides, and not in this film. At 34 sites r²SCAN's search was repeated with twice the effort and another seed. Of their 60 forms, 49 kept their energy within 0.05 eV. Seven came out lower, by up to 0.4 eV (about 30% of r²SCAN's gap), and four higher, by up to 0.75. Forms in five compositions were relaxed again in cells eight times as large, in r²SCAN at the lower cutoff and with no new search. Some bare vacancies then gave their electrons to the band, and fell by 0.4 to 1.5 eV (30% of r²SCAN's gap or more), so the small cell can hold forms that a film wouldn't. They were all three neutral ones whose filled level lay within 0.3 eV of the conduction edge, three of 13 from there to 0.7, and seven of nine at +1 within 0.6, but none of 13 deeper forms. With electrons kept at the defect, 39 levels moved by 0.05 eV (root mean square; 4% of that gap), and 81 formation energies by 0.06, but 20 others, in which more than five atoms move over 0.5 Å, by 0.18 (15%). Those tests were made before starts that rearrange the film were added at −1. With about twice the starts, that form's energy then stayed within 0.05 eV at 11 of 16 sites, fell at two, by up to 0.7 eV (about half of r²SCAN's gap), and rose at three, by up to 0.5. In cells eight times as large, 20 forms with two electrons trapped beside one H were relaxed again too. Five of the nine whose filled level lay over r²SCAN's conduction edge or within 0.3 eV of it gave them to the band, but none of 11 deeper ones. With their electrons kept, their levels moved by 0.05 eV (root mean square; 3% of r²SCAN's gap).", "lab_check": "Nothing that this method gives for defects in this film has been checked against measurements. Against six measured amorphous oxides with Sn or Mg, HSE06's gaps were on average 31% too narrow, and HISS's and DD-PBE0's 12 and 15% off (root mean squares). What follows is of the same method in oxides of In, Ga and Zn alone. We found no measured thermodynamic level or formation energy of this defect in an amorphous film, so those and their trends with composition are unchecked. In crystalline ZnO, r²SCAN makes H on an O site a shallow donor, as is observed. Five of hydrogen's harmonic wavenumbers in crystalline ZnO and In₂O₃ were 5.3% from measured ones in r²SCAN (root mean square, with the stretches' anharmonicity taken out), which just misses our bar of 5%. This defect's two were 8% low and 5% high. HSE06's gap of amorphous InGaZnO₄ is 21% under measured ones, and DD-PBE0's and HISS's are 8 to 9% over.", "cell": {"atoms": "In56 Si4 O92", "side_Å": 12.6, "film's_density_g/cm³": 6.66}, "site": "cell 2, site 110 (In2Si), an O that was chosen at random, apart from its cell's others", "that_O_in_the_perfect_film": {"its_metals_(and_how_many_O_each_has)": "Si at 1.65 Å (4 O), In at 2.15 Å (5 O), In at 2.28 Å (6 O)", "Bader_charge_e": -1.52, "electron's_potential_energy_over_the_mean_at_O_eV": -0.6, "atoms_within_3.5_Å_xyz": "O 0.00 0.00 0.00; Si 0.32 -0.33 -1.59; In 1.85 -0.05 1.09; In -0.41 2.12 0.71; O -1.09 -0.83 -2.19; O 0.90 1.00 -2.34; O 1.57 -1.39 -1.71; O 1.68 2.00 0.75; In -2.15 -1.74 -0.60; O -0.54 1.15 2.75; O -2.49 1.60 0.98; O -0.51 -3.19 -0.10; O 2.36 -2.08 1.13; In -2.40 0.07 2.51; O 0.22 3.32 -1.01"}, "cell's_gap_eV": {"r²SCAN": 1.2, "HSE06": 2.15, "DD-PBE0": 2.86, "HISS": 3.07, "HSE06, relaxed": 2.23}, "calculated_static_permittivity_in_the_correction": 15.2, "charges": [{"charge": "+1", "starting_structures": "26", "hydrogen_is": "H on metal", "hydrogen": [{"nearest_O_Å": 2.414, "its_metals": "Si at 1.55 Å (3 O), In at 2.04 Å (5 O)", "Bader_charge_e": -0.72}], "from_the_chosen_site_Å": 0.34, "film's_change": {"furthest_move": "O by 0.61 Å", "move_over_0.5_Å": "1 O", "bonds_made": "1 In–O"}, "atoms_within_3.5_Å_xyz": "H 0.00 0.00 0.00; Si 0.16 -0.23 -1.52; In 1.53 0.16 1.34; O -1.32 -0.64 -1.92; O 1.39 -1.27 -1.69; O 0.64 1.18 -2.16; O 1.39 2.16 0.81; In -0.64 2.49 0.86; O -0.46 0.94 2.57; O 2.02 -1.87 1.24; In -2.51 -1.62 -0.49; O -0.78 -2.99 0.02; O 3.31 0.47 0.18; O -2.62 1.78 1.11", "H's_wavenumbers_cm⁻¹": [1884, 1040, 790], "formation_energy_eV": {"r²SCAN": 3.75, "HSE06": 3.75, "DD-PBE0": 4.07, "HISS": 4.42, "HSE06, relaxed": 3.79}, "of_which_the_images'_correction_in_r²SCAN_eV": 0.1, "a_lower_form_one_hop_away": {"hop": "from H on metal to a hydroxyl", "barrier_in_r²SCAN_eV": 1.44, "formation_energy_eV": {"r²SCAN": 3.43, "HSE06": 3.35, "DD-PBE0": 3.68, "HISS": 4.17, "HSE06, relaxed": 3.39}}, "to_add_for_a_free_energy_eV": {"for its O, against 0.2 bar of O₂": {"100 °C": -0.4}, "for its H, against 0.05 bar of H₂": {"100 °C": 0.35, "250 °C": 0.47}, "note": "Those two gases can't be in equilibrium together. In H₂, water sets a far lower potential for O, which wasn't calculated."}}, {"charge": "0", "starting_structures": "8, of which 7 gave electrons to the conduction band", "no_form": "Its form gave its electrons to the conduction band at the full cutoff."}, {"charge": "−1", "starting_structures": "95, of which 61 gave electrons to the conduction band, 2 went to another place or bonding and 1 trapped their charge elsewhere in the film", "hydrogen_is": "H on metal", "hydrogen": [{"nearest_O_Å": 2.44, "its_metals": "Si at 1.53 Å (3 O), In at 2.02 Å (5 O)", "Bader_charge_e": -0.72}], "trapped_electrons": {"of_the_highest_filled_level": "In with 4 O has 18% (and gains 0.62 e), In with 4 O has 12% (and gains 0.39 e)", "closest_of_those_metals": "In–In at 2.86 Å, against 3.10 in the perfect film"}, "from_the_chosen_site_Å": 0.49, "film's_change": {"furthest_move": "O by 1.09 Å", "move_over_0.5_Å": "3 O", "bonds_broken": "4 In–O", "bonds_made": "4 In–O"}, "atoms_within_3.5_Å_xyz": "H 0.00 0.00 0.00; Si 0.10 -0.14 -1.52; In 1.41 0.27 1.42; O -1.37 -0.62 -1.92; O 1.34 -1.17 -1.72; O 0.51 1.31 -2.11; O -2.30 1.27 0.44; O 1.31 2.28 0.81; In -0.74 2.55 0.74; O -0.40 0.93 2.58; O 1.90 -1.77 1.31; In -2.58 -1.40 -0.38; O -0.85 -2.88 0.10; O 3.26 0.55 0.37; In 1.27 -3.07 -0.47", "H's_wavenumbers_cm⁻¹": [2001, 1045, 814], "trapped_electrons'_Kohn–Sham_level_eV": {"r²SCAN": 0.23, "HSE06": -0.19, "DD-PBE0": -0.83, "HISS": -0.63, "HSE06, relaxed": -0.43}, "formation_energy_eV": {"r²SCAN": 5.89, "HSE06": 5.75, "DD-PBE0": 5.47, "HISS": 6.03, "HSE06, relaxed": 5.67}, "of_which_the_images'_correction_in_r²SCAN_eV": 0.06, "to_add_for_a_free_energy_eV": {"for its O, against 0.2 bar of O₂": {"100 °C": -0.4}, "for its H, against 0.05 bar of H₂": {"100 °C": 0.36}, "note": "Those two gases can't be in equilibrium together. In H₂, water sets a far lower potential for O, which wasn't calculated."}}], "level_(+1/−1)_from_the_conduction_edge_eV": {"r²SCAN": 1.07, "HSE06": 1.0, "DD-PBE0": 0.7, "HISS": 0.8, "HSE06, relaxed": 0.94}, "that_level_with_the_lower_forms_one_hop_away_eV": {"r²SCAN": 1.23, "HSE06": 1.2, "DD-PBE0": 0.9, "HISS": 0.93, "HSE06, relaxed": 1.14}, "stable_charge_at_the_conduction_edge,_before_any_hop": {"r²SCAN": "+1", "HSE06": "+1", "DD-PBE0": "+1", "HISS": "+1", "HSE06, relaxed": "+1"}, "those_methods_agree_on_it": true, "formation_energy_of_this_site's_vacancy_with_no_H,_before_any_settling_elsewhere,_by_charge_eV": {"0": {"r²SCAN": 4.83, "HSE06": 4.65, "DD-PBE0": 4.67, "HISS": 5.14, "HSE06, relaxed": 4.65}}, "energy_of_filling_it_from_H₂,_for_each_H,_with_electrons_at_the_conduction_edge_eV": {"from charge 0 to +1": {"r²SCAN": -1.08, "HSE06": -0.9, "DD-PBE0": -0.6, "HISS": -0.72, "HSE06, relaxed": -0.86}}, "notes": ["At charge −1, in r²SCAN and HSE06, the highest filled level lies over the conduction edge or within 0.3 eV of it, so in a larger cell the band may take its electrons."], "note_on_the_runs": "A run of rough relaxations has up to four, with the time of all and the steps of the longest.", "run_times": ["rough r²SCAN relaxations of a search, in our DFT code, 53 runs (152 atoms): 66 to 3,163 s each on 4 vCPUs (AMD EPYC, AMD EPYC 9755, Intel Xeon).", "relaxations with a learned potential, and not DFT, 2 runs (152 atoms): 4 to 8 s each on one shared H100.", "r²SCAN relaxation and single point, in our DFT code, 5 runs (152 atoms): 345 to 1,046 s each on 8 vCPUs (AMD EPYC 9755, Intel Xeon).", "single points in HSE06, DD-PBE0, HISS, with the search for lower states, in our DFT code, 4 runs (152 atoms): 38 to 67 s each on one H100.", "HSE06 relaxation and single point, in our DFT code, 4 runs (152 atoms): 22 to 59 s each on one H100.", "r²SCAN force constants by finite differences, in our DFT code, 3 runs (152 atoms): 166 to 234 s each on 8 vCPUs (AMD EPYC, AMD EPYC 9755).", "the molecule O₂ in each method, in our DFT code (2 atoms): 72 s on one H200.", "the molecule H₂ in each method, in our DFT code (2 atoms): 55 s on one H200.", "single points in HSE06, DD-PBE0, HISS, with the search for lower states, in our DFT code (152 atoms): 746 s on 16 vCPUs (AMD EPYC).", "HSE06 relaxation and single point, in our DFT code (152 atoms): 635 s on 16 vCPUs (Intel Xeon).", "single points in r²SCAN, HSE06, DD-PBE0, HISS, with the search for lower states, in our DFT code (152 atoms): 1,918 s on 32 vCPUs (AMD EPYC).", "single points in HSE06, with the search for lower states, in our DFT code (152 atoms): 38 s on one H100."]}